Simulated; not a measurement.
{"series": "Core levels after a step on hydroxylated monoclinic HfO₂(-111), with 2.3 terminal OH and 2.3 bridging OH per nm²: first M(NMe₂)₄ binds at O–H and loses NMe₂ as HNMe₂; and in this step the grafted group loses NMe₂ as HNMe₂ to another O–H", "what_changes": "the central atom M", "about": "These values are gathered from the members' own records, and the series may have further members that aren't given here. A pair of members is compared in the methods that have both. The methods disagree on it if two put it in opposite orders, each by more than any stated margin, and it's otherwise too close to tell if one is within that margin. Signs are counted likewise. A percentage is null where the mean size is within the margin. Agreement between methods doesn't show that they're right.", "quantities": [{"quantity": "N 1s binding energy from the clean face's vacuum level, in eV", "methods_and_checks": ["Plane-wave PAW DFT in VASP 6.6.1, as the difference of total energies with and without a core hole, corrected on a surface for the hole's periodic images. Each functional takes the same structure, which r²SCAN+rVV10 in our DFT code relaxed, mostly from a learned potential's proposal. Each element's binding energies are tied to one measured line, so the functionals' agreement on their size shows little, and it's their changes between members that test them. The runs have a frozen core, and on our test molecules r²SCAN's 2p shifts of Al, Si, P and S were on average 6 to 7% larger than all-electron PySCF's, by up to 0.6 eV, and some metals' were off by as large a share or more. A small shift whose initial- and final-state parts nearly cancel can be off by a larger one. A member with unlike atoms of an element gives the sort that its note names. Unless the quantity names an element, that atom can be of another element from one member to the next, as the one that binds comes first. Outside metals each face has its own zero, its vacuum level, so a change of binding energy between faces includes that of their potentials, and spectra wouldn't show it as it stands. Members can differ in their site and coverage, and their own records have the known errors."], "members": [{"member": "Hf", "note": "1s of N in C4H12HfN2, bonded to 2 C and Hf, and to Hf of the surface; its sort is unchecked against measurements", "r²SCAN": 402.78, "HSE06": 402.89, "PBEsol": 402.94}, {"member": "Sn", "note": "1s of N in C4H12N2Sn, bonded to 2 C and Sn, and to Hf of the surface; its own record has a doubt; its sort is unchecked against measurements", "r²SCAN": 403.65, "HSE06": 403.79, "PBEsol": 403.77}, {"member": "Zr", "note": "1s of N in C4H12N2Zr, bonded to 2 C and Zr, and to Hf of the surface; its own record has a doubt; its sort is unchecked against measurements", "r²SCAN": 402.98, "HSE06": 403.08, "PBEsol": 403.15}], "agreement": {"margin": 0.1, "all methods": {"on_each_member's_sign": {"agree": 3, "disagree": 0}, "on_each_pair's_order": {"agree": 3, "disagree": 0}}, "HSE06 against r²SCAN": {"on_each_member's_sign": {"agree": 3, "disagree": 0}, "on_each_pair's_order": {"agree": 3, "disagree": 0}, "mean_difference": 0.117, "mean_absolute_difference_as_percent_of_the_mean_size": 0.0, "mean_absolute_difference_in_changes_between_members_as_percent_of_their_mean_size": 4.6}, "PBEsol against r²SCAN": {"on_each_member's_sign": {"agree": 3, "disagree": 0}, "on_each_pair's_order": {"agree": 3, "disagree": 0}, "mean_difference": 0.15, "mean_absolute_difference_as_percent_of_the_mean_size": 0.0, "mean_absolute_difference_in_changes_between_members_as_percent_of_their_mean_size": 5.7}}}, {"quantity": "C 1s binding energy from the clean face's vacuum level, in eV", "methods_and_checks": ["Plane-wave PAW DFT in VASP 6.6.1, as the difference of total energies with and without a core hole, corrected on a surface for the hole's periodic images. Each functional takes the same structure, which r²SCAN+rVV10 in our DFT code relaxed, mostly from a learned potential's proposal. Each element's binding energies are tied to one measured line, so the functionals' agreement on their size shows little, and it's their changes between members that test them. The runs have a frozen core, and on our test molecules r²SCAN's 2p shifts of Al, Si, P and S were on average 6 to 7% larger than all-electron PySCF's, by up to 0.6 eV, and some metals' were off by as large a share or more. A small shift whose initial- and final-state parts nearly cancel can be off by a larger one. A member with unlike atoms of an element gives the sort that its note names. Unless the quantity names an element, that atom can be of another element from one member to the next, as the one that binds comes first. Outside metals each face has its own zero, its vacuum level, so a change of binding energy between faces includes that of their potentials, and spectra wouldn't show it as it stands. Members can differ in their site and coverage, and their own records have the known errors."], "members": [{"member": "Hf", "note": "1s of C in C4H12HfN2, bonded to 3 H and N; its sort is unchecked against measurements", "r²SCAN": 290.34, "HSE06": 290.39, "PBEsol": 290.27}, {"member": "Sn", "note": "1s of C in C4H12N2Sn, bonded to 3 H and N; its own record has a doubt; its sort is unchecked against measurements", "r²SCAN": 290.57, "HSE06": 290.63, "PBEsol": 290.5}, {"member": "Zr", "note": "1s of C in C4H12N2Zr, bonded to 3 H and N; its own record has a doubt; its sort is unchecked against measurements", "r²SCAN": 290.49, "HSE06": 290.52, "PBEsol": 290.45}], "agreement": {"margin": 0.1, "all methods": {"on_each_member's_sign": {"agree": 3, "disagree": 0}, "on_each_pair's_order": {"agree": 2, "disagree": 0, "too_close_to_tell": 1}}, "HSE06 against r²SCAN": {"on_each_member's_sign": {"agree": 3, "disagree": 0}, "on_each_pair's_order": {"agree": 2, "disagree": 0, "too_close_to_tell": 1}, "mean_difference": 0.0467, "mean_absolute_difference_as_percent_of_the_mean_size": 0.0, "mean_absolute_difference_in_changes_between_members_as_percent_of_their_mean_size": 13.0}, "PBEsol against r²SCAN": {"on_each_member's_sign": {"agree": 3, "disagree": 0}, "on_each_pair's_order": {"agree": 2, "disagree": 0, "too_close_to_tell": 1}, "mean_difference": -0.06, "mean_absolute_difference_as_percent_of_the_mean_size": 0.0, "mean_absolute_difference_in_changes_between_members_as_percent_of_their_mean_size": 13.0}}}, {"quantity": "shift from the substrate's own line, of a surface atom that the species has changed, in eV", "methods_and_checks": ["Plane-wave PAW DFT in VASP 6.6.1, as the difference of total energies with and without a core hole, corrected on a surface for the hole's periodic images. Each functional takes the same structure, which r²SCAN+rVV10 in our DFT code relaxed, mostly from a learned potential's proposal. Each element's binding energies are tied to one measured line, so the functionals' agreement on their size shows little, and it's their changes between members that test them. The runs have a frozen core, and on our test molecules r²SCAN's 2p shifts of Al, Si, P and S were on average 6 to 7% larger than all-electron PySCF's, by up to 0.6 eV, and some metals' were off by as large a share or more. A small shift whose initial- and final-state parts nearly cancel can be off by a larger one. A member with unlike atoms of an element gives the sort that its note names. Unless the quantity names an element, that atom can be of another element from one member to the next, as the one that binds comes first. Outside metals each face has its own zero, its vacuum level, so a change of binding energy between faces includes that of their potentials, and spectra wouldn't show it as it stands. Members can differ in their site and coverage, and their own records have the known errors."], "members": [{"member": "Hf", "note": "1s of surface O bonded to Hf, and to Hf of the species; its sort is unchecked against measurements", "r²SCAN": -0.99, "HSE06": -1.02, "PBEsol": -0.98}, {"member": "Sn", "note": "4f7/2 of surface Hf bonded to 6 O, and to N of the species; its own record has a doubt; its sort is unchecked against measurements", "r²SCAN": 0.06, "HSE06": 0.09, "PBEsol": 0.04}, {"member": "Zr", "note": "1s of surface O bonded to Hf, and to Zr of the species; its own record has a doubt; its sort is unchecked against measurements", "r²SCAN": -1.17, "HSE06": -1.2, "PBEsol": -1.14}], "agreement": {"margin": 0.1, "all methods": {"on_each_member's_sign": {"agree": 2, "disagree": 0, "too_close_to_tell": 1}, "on_each_pair's_order": {"agree": 3, "disagree": 0}}, "HSE06 against r²SCAN": {"on_each_member's_sign": {"agree": 2, "disagree": 0, "too_close_to_tell": 1}, "on_each_pair's_order": {"agree": 3, "disagree": 0}, "mean_difference": -0.01, "mean_absolute_difference_as_percent_of_the_mean_size": 4.1, "mean_absolute_difference_in_changes_between_members_as_percent_of_their_mean_size": 4.9}, "PBEsol against r²SCAN": {"on_each_member's_sign": {"agree": 2, "disagree": 0, "too_close_to_tell": 1}, "on_each_pair's_order": {"agree": 3, "disagree": 0}, "mean_difference": 0.00667, "mean_absolute_difference_as_percent_of_the_mean_size": 2.7, "mean_absolute_difference_in_changes_between_members_as_percent_of_their_mean_size": 4.1}}}]}